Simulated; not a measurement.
{"formula": "Mg2TeSe", "space_group": "P4/mmm", "property": "elastic stiffness", "method": {"name": "r²SCAN, from the stresses under strains of about 1% with the atoms relaxed, at 0 K", "program": "dft", "known_error": "In our tests of r²SCAN on semiconductors and insulators without moments, the bulk modulus was typically 6% from the measured one (167 crystals), and the shear modulus 4%, mostly too high (57)."}, "notes": ["The constants are the independent ones, in Voigt's notation, with x along a and y in the plane of a and b.", "The first three moduli are a polycrystal's, as Hill's means of Reuss's and Voigt's bounds, and they give the sound speeds and the Debye temperature. The hydrostatic bulk modulus is a single crystal's, in the limit of zero pressure. The minimum conductivity is Cahill's estimate of what vibrations alone would carry in the same solid fully disordered, at high temperature, and isn't the crystal's.", "An elastically stable crystal can still have unstable vibrations.", "The values leave out spin–orbit coupling.", "The remaining notes are on the crystal's structure and ground state.", "The gap in r²SCAN is typically 20 to 30% too narrow, by our tests.", "With spin–orbit coupling a gap in r²SCAN is usually too narrow, so it needn't be nearer the real one than the gap without."], "caution": "The crystal's structure or ground state is in some doubt; see the notes after the results.", "structure": {"cell": {"a": 4.057, "c": 5.717}, "sites": [["Mg", "1a", 0, 0, 0], ["Mg", "1d", 0.5, 0.5, 0.5], ["Te", "1b", 0, 0, 0.5], ["Se", "1c", 0.5, 0.5, 0]], "relaxed_in": "r²SCAN", "starting_structure": "a calculated one from the Alexandria database"}, "values": {"bulk_modulus_GPa": 56.7, "shear_modulus_GPa": 38.6, "young_modulus_GPa": 94.5, "poisson_ratio": 0.22, "elastically_stable": true, "elastic_constants_GPa": {"C11": 109, "C12": 28.8, "C13": 31.3, "C33": 109, "C44": 38.8, "C66": 36.8}, "density_g_per_cm3": 4.5, "hydrostatic_bulk_modulus_GPa": 56.7, "bulk_modulus_bounds_GPa": [56.7, 56.7], "shear_modulus_bounds_GPa": [38.6, 38.6], "universal_anisotropy_index": 0.0, "bulk_over_shear_modulus": 1.47, "young_moduli_along_x_y_z_GPa": [96.5, 96.5, 94.8], "linear_compressibilities_along_x_y_z_per_TPa": [5.93, 5.93, 5.77], "longitudinal_sound_speed_km_per_s": 4.9, "transverse_sound_speed_km_per_s": 2.93, "mean_sound_speed_km_per_s": 3.24, "debye_temperature_K": 337, "minimum_lattice_thermal_conductivity_W_per_m_K": 0.73}, "ground_state": {"method": "r²SCAN", "program": "dft", "energy_above_hull_meV_per_atom": 99, "magnetic_order": "none"}, "notes_on_the_results": {"notes": ["The remaining notes are on the crystal's structure and ground state.", "Another structure of this formula, one from Alexandria in space group I-42d, lies 84 meV per atom below the crystal."]}, "run_times": {"this_property": ["r²SCAN relaxation in a fixed cell for the elastic constants, 4 runs (4 atoms, 245 k-points, 1 step): 8 to 9 s each on 4 vCPUs (Intel Xeon), summing to 34 s."]}}